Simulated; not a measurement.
{"formula": "AuScSnS3", "space_group": "Cmcm", "property": "effective masses", "method": {"name": "r²SCAN without spin–orbit coupling or phonons, as the bare bands' conductivity masses, averaged over each edge's carriers at 300 K", "program": "The DFT code and BoltzTraP2 26.3.1", "known_error": "In our tests against HSE06 with spin–orbit coupling, r²SCAN's mean masses were 8% off for the electrons of 12 semiconductors and 13% off for the holes of nine, which were mostly too light."}, "notes": ["A carrier's mass is the harmonic mean over directions.", "The distance to the next band is the least at one k-point, among the states within 0.1 eV of the edge.", "Spin–orbit coupling on its heavy atoms can change the masses markedly.", "Coordinates of k are in the reciprocal axes of the conventional cell."], "values": {"electron_mass_mₑ": 0.41, "electron_masses_by_direction_mₑ": {"along b": 0.31, "along a": 0.42, "along c": 0.59}, "electron_density_of_states_mass_mₑ": 1.8, "effective_density_of_conduction_states_at_300_K_per_cm3": 5.9e+19, "conduction_bottom_at": "zone-boundary point k = (0.5, 0.5, 0.5)", "distance_to_the_next_conduction_band_eV": 0.0, "hole_mass_mₑ": 0.42, "hole_masses_by_direction_mₑ": {"along b": 0.2, "along a": 0.62, "along c": 2.6}, "hole_density_of_states_mass_mₑ": 0.75, "effective_density_of_valence_states_at_300_K_per_cm3": 1.6e+19, "valence_top_at": "Γ", "distance_to_the_next_valence_band_eV": 0.26}, "structure": {"cell": {"a": 3.824, "b": 14.033, "c": 10.025}, "sites": [["Au", "4c", 0, 0.3421, 0.25], ["Sc", "4a", 0, 0, 0], ["Sn", "4c", 0, 0.6839, 0.25], ["S", "4c", 0, 0.0511, 0.25], ["S", "8f", 0, 0.3751, 0.0216]], "relaxed_in": "r²SCAN", "starting_structure": "a calculated one from the Open Quantum Materials Database"}, "ground_state": {"method": "r²SCAN", "program": "dft", "energy_above_hull_meV_per_atom": 39, "magnetic_order": "none"}, "notes_on_the_results": {"notes": ["Two bands meet at the conduction bottom, to within 5 meV.", "The remaining notes are on the crystal's structure and ground state.", "The crystal's relaxation began in space group Pnma with 24 atoms in the primitive cell, and ended within 0.03 Å of the higher symmetry of space group Cmcm.", "At its size, the gap in r²SCAN is typically 20 to 40% too narrow, by our tests, and can be under half the real one."]}, "run_times": {"this_property": ["r²SCAN single point with band energies, 2 runs (12 atoms, 96 k-points): 12 s (bands at 1 k-point) and 26 s (bands at 48 k-points) on 4 vCPUs (Intel Xeon).", "r²SCAN single point with band energies, 5 runs (12 atoms, 96 k-points): from 9 s (bands at 261 k-points) to 18 s (bands at 225 k-points) on 16 vCPUs (AMD EPYC), summing to 59 s.", "BoltzTraP2, band interpolation and Boltzmann transport (12 atoms, 4 bands, 753 irreducible k-points): 24 s on 4 vCPUs (AMD EPYC).", "Together these used 20 vCPU-minutes."]}}